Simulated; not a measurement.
{"series": "Ions by the loss of OAc from Rh(OAc)ₙ, in the gas", "what_changes": "the number of OAc ligands, n", "about": "These values are gathered from the members' own records, and the series may have further members that aren't given here. A pair of members is compared in the methods that have both. The methods disagree on it if two put it in opposite orders, each by more than any stated margin, and it's otherwise too close to tell if one is within that margin. Signs are counted likewise. A percentage is null where the mean size is within the margin. Agreement between methods doesn't show that they're right.", "quantities": [{"quantity": "the threshold at 0 K of dissociative attachment, with the electron on what is lost, in eV", "methods_and_checks": ["A threshold is the least energy that an electron has to bring for the parts at rest, with no barrier or resonance calculated, and a negative one means that the step gives out energy. Single points in PySCF, in a triple-zeta basis with diffuse functions (quadruple zeta for CCSD(T)), on ωB97X-D3(BJ) structures, with a shared spin–orbit shift and, unless the value is vertical, zero-point energy. A member may never have been made. Each ion has the lowest form that any start reached. Other isomers weren't searched for, and may lie lower. Thresholds of attachment aren't checked against measurements."], "members": [{"member": "e⁻ + Rh(OAc) → Rh + OAc⁻", "note": "The doublet of Rh lies too close to its quartet to be sure of its spin. One determinant may give only part of the spin–orbit lowering of the free Rh, so thresholds that produce it may be too high.", "ωB97M-V": 0.62, "PBE0-D3(BJ)": 0.36, "r²SCAN-D4": 0.47, "B2GP-PLYP-D3(BJ)": 0.38, "CCSD(T)": 0.41}, {"member": "e⁻ + Rh(OAc)2 → Rh(OAc) + OAc⁻", "ωB97M-V": 0.82, "PBE0-D3(BJ)": 0.9, "r²SCAN-D4": 1.15, "B2GP-PLYP-D3(BJ)": 0.8}, {"member": "e⁻ + Rh(OAc)3 → Rh(OAc)2 + OAc⁻", "ωB97M-V": -0.22, "PBE0-D3(BJ)": -0.16, "r²SCAN-D4": 0.19, "B2GP-PLYP-D3(BJ)": -0.13}], "agreement": {"margin": 0.05, "all methods": {"on_each_member's_sign": {"agree": 2, "disagree": 1}, "on_each_pair's_order": {"agree": 3, "disagree": 0}}, "PBE0-D3(BJ) against ωB97M-V": {"on_each_member's_sign": {"agree": 3, "disagree": 0}, "on_each_pair's_order": {"agree": 3, "disagree": 0}, "mean_difference": -0.04, "mean_absolute_difference_as_percent_of_the_mean_size": 24.1, "mean_absolute_difference_in_changes_between_members_as_percent_of_their_mean_size": 32.7}, "r²SCAN-D4 against ωB97M-V": {"on_each_member's_sign": {"agree": 2, "disagree": 1}, "on_each_pair's_order": {"agree": 3, "disagree": 0}, "mean_difference": 0.197, "mean_absolute_difference_as_percent_of_the_mean_size": 53.6, "mean_absolute_difference_in_changes_between_members_as_percent_of_their_mean_size": 53.8}, "B2GP-PLYP-D3(BJ) against ωB97M-V": {"on_each_member's_sign": {"agree": 3, "disagree": 0}, "on_each_pair's_order": {"agree": 3, "disagree": 0}, "mean_difference": -0.0567, "mean_absolute_difference_as_percent_of_the_mean_size": 21.1, "mean_absolute_difference_in_changes_between_members_as_percent_of_their_mean_size": 31.7}}}, {"quantity": "the threshold at 0 K of dissociative ionisation, in eV", "methods_and_checks": ["A threshold is the least energy that an electron has to bring for the parts at rest, with no barrier or resonance calculated, and a negative one means that the step gives out energy. Single points in PySCF, in a triple-zeta basis with diffuse functions (quadruple zeta for CCSD(T)), on ωB97X-D3(BJ) structures, with a shared spin–orbit shift and, unless the value is vertical, zero-point energy. A member may never have been made. Each ion has the lowest form that any start reached. Other isomers weren't searched for, and may lie lower. The check that follows covers only the members that are marked as within it. On 16 measured thresholds of dissociative ionisation (of halomethanes, three hydrides and three carbonyls), ωB97M-V is off by a mean of 0.25 eV (2.1%), which passes the limit of 3% that was set beforehand, as do its trends."], "members": [{"member": "e⁻ + Rh(OAc) → Rh⁺ + OAc + 2 e⁻", "note": "One determinant may give only part of the spin–orbit lowering of the free Rh⁺, so thresholds that produce it may be too high.", "ωB97M-V": 10.96, "PBE0-D3(BJ)": 10.91, "r²SCAN-D4": 11.04, "B2GP-PLYP-D3(BJ)": 10.94, "CCSD(T)": 11.1}, {"member": "e⁻ + Rh(OAc)2 → Rh(OAc)⁺ + OAc + 2 e⁻", "ωB97M-V": 11.94, "PBE0-D3(BJ)": 11.75, "r²SCAN-D4": 11.72, "B2GP-PLYP-D3(BJ)": 11.89}, {"member": "e⁻ + Rh(OAc)3 → Rh(OAc)2⁺ + OAc + 2 e⁻", "note": "The methods disagree on the spin of Rh(OAc)2⁺: the triplet is lower in PBE0-D3(BJ) and r²SCAN-D4, by up to 0.13 eV. The relaxed Rh(OAc)2⁺ is taken as the singlet in every method.", "ωB97M-V": 11.67, "PBE0-D3(BJ)": 11.38, "r²SCAN-D4": 11.35, "B2GP-PLYP-D3(BJ)": 11.55}], "agreement": {"margin": 0.05, "all methods": {"on_each_member's_sign": {"agree": 3, "disagree": 0}, "on_each_pair's_order": {"agree": 3, "disagree": 0}}, "PBE0-D3(BJ) against ωB97M-V": {"on_each_member's_sign": {"agree": 3, "disagree": 0}, "on_each_pair's_order": {"agree": 3, "disagree": 0}, "mean_difference": -0.177, "mean_absolute_difference_as_percent_of_the_mean_size": 1.5, "mean_absolute_difference_in_changes_between_members_as_percent_of_their_mean_size": 24.5}, "r²SCAN-D4 against ωB97M-V": {"on_each_member's_sign": {"agree": 3, "disagree": 0}, "on_each_pair's_order": {"agree": 3, "disagree": 0}, "mean_difference": -0.153, "mean_absolute_difference_as_percent_of_the_mean_size": 1.8, "mean_absolute_difference_in_changes_between_members_as_percent_of_their_mean_size": 40.8}, "B2GP-PLYP-D3(BJ) against ωB97M-V": {"on_each_member's_sign": {"agree": 3, "disagree": 0}, "on_each_pair's_order": {"agree": 3, "disagree": 0}, "mean_difference": -0.0633, "mean_absolute_difference_as_percent_of_the_mean_size": 0.5, "mean_absolute_difference_in_changes_between_members_as_percent_of_their_mean_size": 10.2}}}, {"quantity": "the threshold at 0 K of dissociative attachment, with the electron on what remains, in eV", "methods_and_checks": ["A threshold is the least energy that an electron has to bring for the parts at rest, with no barrier or resonance calculated, and a negative one means that the step gives out energy. Single points in PySCF, in a triple-zeta basis with diffuse functions (quadruple zeta for CCSD(T)), on ωB97X-D3(BJ) structures, with a shared spin–orbit shift and, unless the value is vertical, zero-point energy. A member may never have been made. Each ion has the lowest form that any start reached. Other isomers weren't searched for, and may lie lower. Thresholds of attachment aren't checked against measurements."], "members": [{"member": "e⁻ + Rh(OAc) → Rh⁻ + OAc", "note": "One determinant may give only part of the spin–orbit lowering of the free Rh⁻, so thresholds that produce it may be too high.", "ωB97M-V": 2.85, "PBE0-D3(BJ)": 2.47, "r²SCAN-D4": 2.33, "B2GP-PLYP-D3(BJ)": 2.57, "CCSD(T)": 2.52}, {"member": "e⁻ + Rh(OAc)2 → Rh(OAc)⁻ + OAc", "note": "The doublet of Rh(OAc)⁻ lies too close to its quartet to be sure of its spin.", "ωB97M-V": 3.24, "PBE0-D3(BJ)": 2.94, "r²SCAN-D4": 2.95, "B2GP-PLYP-D3(BJ)": 2.99}, {"member": "e⁻ + Rh(OAc)3 → Rh(OAc)2⁻ + OAc", "ωB97M-V": 1.31, "PBE0-D3(BJ)": 1.35, "r²SCAN-D4": 1.57, "B2GP-PLYP-D3(BJ)": 1.29}], "agreement": {"margin": 0.05, "all methods": {"on_each_member's_sign": {"agree": 3, "disagree": 0}, "on_each_pair's_order": {"agree": 3, "disagree": 0}}, "PBE0-D3(BJ) against ωB97M-V": {"on_each_member's_sign": {"agree": 3, "disagree": 0}, "on_each_pair's_order": {"agree": 3, "disagree": 0}, "mean_difference": -0.213, "mean_absolute_difference_as_percent_of_the_mean_size": 9.7, "mean_absolute_difference_in_changes_between_members_as_percent_of_their_mean_size": 21.8}, "r²SCAN-D4 against ωB97M-V": {"on_each_member's_sign": {"agree": 3, "disagree": 0}, "on_each_pair's_order": {"agree": 3, "disagree": 0}, "mean_difference": -0.183, "mean_absolute_difference_as_percent_of_the_mean_size": 14.5, "mean_absolute_difference_in_changes_between_members_as_percent_of_their_mean_size": 40.4}, "B2GP-PLYP-D3(BJ) against ωB97M-V": {"on_each_member's_sign": {"agree": 3, "disagree": 0}, "on_each_pair's_order": {"agree": 3, "disagree": 0}, "mean_difference": -0.183, "mean_absolute_difference_as_percent_of_the_mean_size": 7.4, "mean_absolute_difference_in_changes_between_members_as_percent_of_their_mean_size": 13.5}}}]}